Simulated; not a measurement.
{"formula": "Pb2Pt3O8", "space_group": "C2/m", "property": "spin–orbit splittings at the band edges", "method": {"name": "r²SCAN with spin–orbit coupling", "program": "dft", "known_error": "In our tests on 11 semiconductors with no atom heavier than tellurium, r²SCAN's split-off energies were typically 5% under the measured ones (in Carrier and Wei, arXiv:cond-mat/0403409), while its gaps are usually too narrow, and its spin splittings have had only one test against measurement (Sakano et al., arXiv:1205.3005)."}, "notes": ["The bands, and so the gap, were made self-consistent with spin–orbit coupling, with no atom moved.", "The crystal has an inversion, which with time reversal keeps every level twofold, so no band's spins are split.", "Coordinates of k are in the reciprocal axes of the conventional cell."], "caution": "The crystal's structure or ground state is in some doubt; see the notes after the results.", "structure": {"cell": {"a": 12.018, "b": 6.216, "c": 5.368, "beta": 110.53}, "sites": [["Pb", "4i", 0.2983, 0, 0.8424], ["Pt", "2a", 0, 0, 0], ["Pt", "4h", 0, 0.2513, 0.5], ["O", "4i", 0.0877, 0, 0.4011], ["O", "4i", 0.4063, 0, 0.5577], ["O", "8j", 0.0951, 0.227, 0.8922]], "relaxed_in": "r²SCAN+rVV10", "starting_structure": "a calculated one from the Open Quantum Materials Database"}, "values": {"r²SCAN_gap_without_the_coupling_eV": 1.07, "r²SCAN_gap_with_the_coupling_eV": 1.11, "valence_top_at": "near k = (1.08, 0.02, −0.42)", "conduction_bottom_at": "near k = (0.14, 0.28, 0.32)", "valence_spin_splitting_meV": 0, "valence_spin_splitting_coefficient_α_eV_Å": 0, "conduction_spin_splitting_meV": 0, "conduction_spin_splitting_coefficient_α_eV_Å": 0}, "ground_state": {"method": "r²SCAN+rVV10", "program": "dft", "energy_above_hull_meV_per_atom": 59, "magnetic_order": "none"}, "notes_on_the_results": {"notes": ["Without the coupling, neither edge is a threefold level that lies clear of the other bands, so no split-off energy is given.", "The remaining notes are on the crystal's structure and ground state.", "In our tests on compounds of Rh, Ir, Pd, Pt or Au with oxygen or a halogen, so narrow a gap in r²SCAN+rVV10 was typically 45 to 65% narrower than HSE06's, which may itself be too wide."]}, "run_times": {"this_property": ["r²SCAN single point, 2 runs (13 atoms): 4 s (48 k-points) and 24 s (216 k-points) on 4 vCPUs.", "r²SCAN single point with band energies (13 atoms, 48 k-points, bands at 118 k-points): 11 s on 16 vCPUs (Intel Xeon).", "r²SCAN single point with band energies, 2 runs (13 atoms, 48 k-points): 6 s (bands at 15 k-points) and 9 s (bands at 41 k-points) on 4 vCPUs (AMD EPYC).", "r²SCAN+SOC single point with band energies (13 atoms, 48 k-points, with a search for the band edges over many further k-points): 19 s on 16 vCPUs (Intel Xeon).", "Together these used 11 vCPU-minutes."]}}